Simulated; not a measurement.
{"formula": "P2Te2O9", "space_group": "Cc", "property": "point defect", "of": {"defect": "O vacancy", "site": ["O", "4a", 0.0736, 0.0934, 0.1651]}, "method": {"name": "DD-RSH-CAM supercell at one k-point, with the atoms held where r²SCAN left them after a search in PBEsol, and corrected for its size", "program": "VASP 6.6.1, with our DFT code for the band gap and the permittivities, and pydefect 0.10.1 for the correction", "known_error": "Seven anion vacancies' levels were 0.2 eV from measured ones on average."}, "notes": ["Only the nearest neighbours are listed, so longer bonds may be left out.", "The remaining notes are on the crystal's structure and ground state.", "The gap in r²SCAN is typically 20 to 30% too narrow, by our tests.", "With spin–orbit coupling a gap in r²SCAN is usually too narrow, so it needn't be nearer the real one than the gap without."], "caution": "Some of these results are doubtful; see the notes after them.", "values": {"host_band_gap_eV": 6.51, "stable_charges": [2, 0, -1, -2], "transition_levels": [{"charges": "+2/0", "above_valence_band_eV": 4.02, "below_conduction_band_eV": 2.49}, {"charges": "0/-1", "above_valence_band_eV": 4.81, "below_conduction_band_eV": 1.7}, {"charges": "-1/-2", "above_valence_band_eV": 5.0, "below_conduction_band_eV": 1.51}]}, "structure": {"cell": {"a": 5.373, "b": 13.675, "c": 9.606, "beta": 103.4}, "sites": [["P", "4a", 0, 0.0971, 0], ["P", "4a", 0.0588, 0.1832, 0.5913], ["Te", "4a", 0.0252, 0.4697, 0.0574], ["Te", "4a", 0.256, 0.2104, 0.2947], ["O", "4a", 0.0051, 0.2039, 0.9519], ["O", "4a", 0.0103, 0.1909, 0.4268], ["O", "4a", 0.0411, 0.2831, 0.6618], ["O", "4a", 0.0736, 0.0934, 0.1651], ["O", "4a", 0.1932, 0.0352, 0.9415], ["O", "4a", 0.2297, 0.4455, 0.4416], ["O", "4a", 0.3296, 0.1407, 0.6469], ["O", "4a", 0.3566, 0.3842, 0.1314], ["O", "4a", 0.4754, 0.1082, 0.3872]], "relaxed_in": "r²SCAN", "starting_structure": "a measured one from the Crystallography Open Database"}, "ground_state": {"method": "r²SCAN", "program": "our DFT code", "energy_above_hull_meV_per_atom": 0, "magnetic_order": "none"}, "notes_on_the_results": {"notes": ["Charges from +2 to −2 were calculated, in a supercell of 78 atoms whose images lie 10.6 Å apart. There, at one mean-value k-point, away from Γ, VASP relaxed twelve defect structures with PBEsol, and then, with r²SCAN, the best at each charge that the defect held. A relaxation stops, often at its first step in the second functional, once it is predicted to gain under 4 meV more in the first or 8 meV in the second, and that gain is counted. One that runs out of steps may have up to 50 meV left. The size correction (after Kumagai and Oba) uses a static permittivity of 12.9 to 19.0 by axis. Of three sites it is on the one that is lowest at a charge of +2, by 0.33 and 0.67 eV in PBEsol. Its other charges were started only there, and on another site its levels may differ. Of the nine sites that O has, only three were calculated.", "VASP then ran DD-RSH-CAM on five of the defect's structures and on the perfect cell, with the atoms held. Those are the states that were stable in r²SCAN or might become so, and the hybrid hasn't tested any other charge. The valence-band top is the perfect cell's highest level, moved by r²SCAN's step from its k-point to the true top, and the gap of 6.5 eV is DD-RSH-CAM's by our DFT code. These values leave out spin–orbit coupling, which narrows the ground state's gap by 0.14 eV. DD-RSH-CAM's share of exact exchange falls from 100% at short range to 27% at long range, which is the inverse of the crystal's electronic permittivity, and is half way between at 0.4 Å.", "As the Fermi level rises through the gap, the defect's charge goes from +2 to 0, then −1, then −2. (+2/0) lies 4.02 eV above the valence-band top and 2.49 eV below the conduction-band bottom. It takes more than one electron at once (negative U), and there the charge +1 lies 0.22 eV higher. (0/−1) lies 4.81 eV above the valence-band top and 1.70 eV below the conduction-band bottom. (−1/−2) lies 5.00 eV above the valence-band top and 1.51 eV below the conduction-band bottom.", "Counting from the valence-band top, the study from r²SCAN's energies, in HSE06's gap of 5.1 eV, has (+2/0) at 2.78 eV; (0/−1) at 3.97 eV; (−1/−2) at 4.03 eV. That puts (+2/0) 2.29 eV, (0/−1) 1.10 eV and (−1/−2) 1.04 eV below HSE06's conduction-band bottom.", "At a charge of +2, one P atom nearby moves 1.2 Å away from the site, and then has 4 O at 1.49 to 1.65 Å. At a charge of 0, its nearest P (at first 1.54 Å away) moves about 0.2 Å inwards. At a charge of −1, with one unpaired electron and 64% of the atoms' spin on one Te, its nearest P (at first 1.54 Å away) moves about 0.15 Å inwards. At a charge of −2, its nearest P (at first 1.54 Å away) moves about 0.1 Å inwards.", "At a charge of −2, DD-RSH-CAM leaves a force of 1.3 eV/Å, net of any in the perfect cell, on an atom, so that state might gain up to some tenths of an eV by relaxing.", "The charge −1 is stable by only 0.10 eV, which is within this method's error, so it may not be stable at all. In the study in r²SCAN, the last electron at a charge of −1 and −2 is bound hardly more deeply, if at all, than one that traps itself in the perfect crystal, which gains 1.18 eV with its self-interaction avoided. So it may belong or pass to the host, and those charges may not be stable. In our tests on nine oxides of Zn, Cd or main-group metals, DD-RSH-CAM's gap was always wider than the measured one, by 0.7 eV on average. So this gap may be too wide, and levels may lie nearer one edge or both than is given."]}, "run_times": {"this_property": ["Our DFT code, r²SCAN DFPT permittivity and Born charges with their ground state (26 atoms, 30 k-points, further k-points of its own for the field's response): 25 s on 16 vCPUs (AMD EPYC).", "Our DFT code, RPA@r²SCAN dielectric matrix at one q-point with its ground state (26 atoms, 3 k-points, 1,432 empty bands, 150 eV screening cutoff): 82 s on 16 vCPUs (AMD EPYC).", "Our DFT code, DD-RSH-CAM single point (26 atoms, 20 k-points): 2.5 min on 16 vCPUs (AMD EPYC).", "Our DFT code, DD-RSH-CAM's screened stand-in single point with band energies (26 atoms, 20 k-points, bands at 2 k-points): 2.5 min on 16 vCPUs (AMD EPYC).", "Our DFT code, r²SCAN single point (26 atoms, 30 k-points): 17 s on 4 vCPUs (AMD EPYC).", "Our DFT code, HSE06 single point with band energies (26 atoms, 20 k-points, bands at 2 k-points): 90 s on 16 vCPUs (AMD EPYC).", "Our DFT code, r²SCAN single point with band energies (26 atoms, 75 k-points, bands at 4 k-points): 15 s on 16 vCPUs (AMD EPYC).", "Our DFT code, r²SCAN DFPT Γ-point phonons, permittivity and Born charges with their ground state (26 atoms, 30 k-points, further k-points of its own for the field's response): 74 s on 16 vCPUs (AMD EPYC).", "pydefect, finite-size charge corrections, 18 runs: 1 to 3 s each on 4 vCPUs, summing to 35 s.", "Its runs, timed or not, include those on the perfect crystal, and the semilocal search for the defect's structures."]}}